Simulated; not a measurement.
{"formula": "Ti2Co2Sn", "space_group": "R-3m", "property": "electric field gradients and quadrupole couplings", "method": {"name": "r²SCAN", "program": "dft", "known_error": "In our tests on 74 crystals, none a known magnet or with a U, 83 quadrupole couplings lay typically 10% from the measured ones, but small ones can be far off, and in four salts with nearly degenerate d orbitals Fe's Mössbauer splittings were mostly 1.6 to 3 times too large."}, "notes": ["The gradients are for atoms at rest. Vzz is the tensor's principal value of largest size. A coupling is the size of eQVzz/h, for the isotope's tabulated quadrupole moment Q (Stone, IAEA, INDC(NDS)-0833, 2021).", "Spin–orbit coupling is left out, which can move the gradients at and beside Sn. In our tests it moved some heavy elements' by next to nothing, and Bi's in Bi₂Se₃ by over half.", "The gradients are those of the magnetic state, whose order, uneven filling of the orbitals or slight distortion can give a site a gradient or an asymmetry that the structure's symmetry forbids. Where it makes a site's atoms differ, the largest is given. An NQR line leaves out the hyperfine field of that order, which would split it.", "The remaining notes are on the crystal's structure and ground state.", "r²SCAN puts the magnetic metals Cr, Fe and Co too low in energy beside many of their compounds, so one that has been made can seem unstable, most of all where that element is among its competing phases.", "r²SCAN can give a metal moments that are too large, or that the real one lacks, and can choose the wrong order."], "caution": "Some of these results are doubtful; see the notes after them.", "values": {"sites": {"Ti": {"Vzz_1e21_V_per_m2": 1.17, "asymmetry": 0.0, "isotope": "49Ti", "quadrupole_coupling_size_MHz": 6.96, "highest_NQR_line_MHz": 1.49}, "Co": {"Vzz_1e21_V_per_m2": -0.4, "asymmetry": 0.0, "Vzz_axis": "along c (along its bonds to Co and Ti)", "isotope": "59Co", "quadrupole_coupling_size_MHz": 4.05, "highest_NQR_line_MHz": 0.868}, "Sn": {"Vzz_1e21_V_per_m2": -2.95, "asymmetry": 0.0}}}, "structure": {"cell": {"a": 4.293, "c": 13.65}, "sites": [["Ti", "6c", 0, 0, 0.2127], ["Co", "6c", 0, 0, 0.4072], ["Sn", "3a", 0, 0, 0]], "relaxed_in": "r²SCAN", "starting_structure": "a calculated one from the Alexandria database"}, "ground_state": {"method": "r²SCAN", "program": "dft", "energy_above_hull_meV_per_atom": 91, "magnetic_order": "ferrimagnetic"}, "notes_on_the_results": {"notes": ["By Löwdin's projections, Co's d orbitals hold 7.87 electrons, and dxy + dx²−y² − (dxz + dyz)/2 − dz² is +0.03, with z along the axis of Vzz. These counts move charge from anions to cations, so they compare only between sites with like neighbours, and to about 0.03 electron. A positive imbalance makes Vzz more positive, but uneven p orbitals, which aren't counted, often outweigh it.", "At Ti and Sn, a coarser mesh of k-points may change the gradient by up to a quarter, or by 0.04 × 10²¹ V/m² where it is small."]}, "run_times": {"this_property": ["r²SCAN single point with electric field gradients, 2 runs (5 atoms, spin-polarised): 29 s (2,700 k-points) and 45 s (5,600 k-points) on 16 vCPUs (AMD EPYC).", "r²SCAN single point (5 atoms, 1,600 k-points, spin-polarised): 60 s on 4 vCPUs (AMD EPYC).", "Together these used 24 vCPU-minutes."]}}